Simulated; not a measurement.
{"formula": "CsSnPS4", "space_group": "Pnma", "property": "orbital make-up of the electronic states", "method": {"name": "r²SCAN+rVV10, with Löwdin's projections of the states", "program": "our DFT code", "known_error": "In our tests on 61 crystals, our DFT code and VASP agreed within 0.05 eV on a centre and 1 point on a share nine times in ten, but another choice of orbitals often changes a share by 10 to 60% of itself, and typically moves a centre by 0.1 eV, or by 0.3 for an early metal's d and 0.7 for a metal's p."}, "notes": ["Our DFT code projects the states on free atoms' orbitals, made orthogonal by Löwdin's method, and our own script averages over energy, so counts and shares are approximate.", "A shell's centre is the mean energy of the middle 80% of its filled states, over all its element's atoms, and its marks are the means around their 10% and 90% points. Its count includes its share of the bonds, so a formally empty shell has one too.", "Energies are from the valence-band top, and states are counted down to −17 eV. A shell may have gaps between its marks, so its centre is a mean and needn't be a level. Weight in a distant band can pull a mark far out, and the centre too.", "The shares of the highest filled and the lowest empty state are means over any states that are degenerate with them. Those within 0.3 eV can differ, since a flatter band nearby can outweigh that state.", "The rest of the states lies in shells that aren't named, such as most elements' outer s, or in no orbital, as between the atoms. Most metals' empty p shells aren't projected on, so their neighbours' counts and shares take in part of that weight.", "The empty d shell of Cs isn't projected on, so the other atoms' shares take in part of that weight.", "These states are calculated without spin–orbit coupling, which would split Cs 5p and Sn 5p.", "The remaining notes are on the crystal's structure and ground state.", "The gap in r²SCAN+rVV10 is typically 20 to 30% too narrow, by our tests."], "caution": "The crystal's structure or ground state is in some doubt; see the notes after the results.", "values": {"filled_shells": {"Cs 5p": {"electrons_per_atom": 6.0, "centre_eV": -7.99, "lower_mark_eV": -8.3, "upper_mark_eV": -7.5}, "Sn 5s": {"electrons_per_atom": 1.9, "centre_eV": -5.03, "lower_mark_eV": -8.4, "upper_mark_eV": -0.5}, "Sn 5p": {"electrons_per_atom": 1.6, "centre_eV": null, "lower_mark_eV": null, "upper_mark_eV": -1.4}, "P 3p": {"electrons_per_atom": 2.8, "centre_eV": null, "lower_mark_eV": null, "upper_mark_eV": -4.6}, "S 3p": {"electrons_per_atom": 4.6, "centre_eV": -2.62, "lower_mark_eV": -6.4, "upper_mark_eV": -0.8}}, "shares_within_0.3_eV_of_the_valence_band_top_percent": {"S 3p": 68, "Sn 5s": 25, "Sn 5p": 3, "P 3p": 1, "the rest": 4}, "shares_within_0.3_eV_of_the_conduction_band_bottom_percent": {"Sn 5p": 45, "S 3p": 27, "P 3p": 4, "Sn 5s": 1, "the rest": 23}, "shares_of_the_highest_filled_state_percent": {"S 3p": 68, "Sn 5s": 26, "Sn 5p": 2, "P 3p": 1, "the rest": 3}, "shares_of_the_lowest_empty_state_percent": {"Sn 5p": 39, "S 3p": 29, "P 3p": 2, "the rest": 30}}, "structure": {"cell": {"a": 18.311, "b": 6.667, "c": 6.194}, "sites": [["Cs", "4c", 0.204, 0.25, 0.1156], ["Sn", "4c", 0.5009, 0.25, 0.7867], ["P", "4c", 0.4043, 0.25, 0.3093], ["S", "4c", 0.0169, 0.25, 0.1445], ["S", "4c", 0.3522, 0.25, 0.5955], ["S", "8d", 0.1217, 0.4992, 0.6351]], "relaxed_in": "r²SCAN+rVV10", "starting_structure": "a calculated one from the Materials Project"}, "ground_state": {"method": "r²SCAN+rVV10", "program": "our DFT code", "energy_above_hull_meV_per_atom": 16, "magnetic_order": "none"}, "notes_on_the_results": {"notes": ["Part of Sn 5p lies far down, among the s bands, which pull its lower mark down to −12.4 eV, and can pull its centre too, which comes out at −3.99 eV, so neither is given as a value.", "Part of P 3p lies far down, among the s bands, which pull its lower mark down to −13.2 eV, and can pull its centre too, which comes out at −8.04 eV, so neither is given as a value.", "The highest energy at which Cs 5p holds most of the states is −7.62 eV, and the next band begins 0.65 eV above that.", "The remaining notes are on the crystal's structure and ground state.", "The crystal's relaxation moved far from the starting structure."]}, "run_times": {"this_property": ["Our DFT code, r²SCAN+rVV10 single point with density of states (28 atoms, 48 k-points, 243-point k-mesh for the density of states): 55 s on 16 vCPUs (AMD EPYC)."]}}